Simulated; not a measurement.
{"reaction": "BEt2 → BEt + Et", "what": "Loss of Et from diethylboron as a radical, in the gas", "ligands": {"Et": "ethyl"}, "about": "Each species is calculated as one uncharged molecule in vacuum, in its lowest form found, whatever its form in a real solid, liquid or vapour. Molecules are chosen to fill series, and some have never been made.", "series": ["Loss of Et from MEt2 as a radical, in the gas", "Loss of X from BX2 as a radical, in the gas", "Loss of Et from BEtₙ as a radical, in the gas"], "method": {"program": "The DFT code, in Gaussian basis sets, with all electrons and scalar relativity (X2C).", "structures": "Shapes, conformers and spins were searched with the learned potential OrbMol-v2. The lowest few of each spin were then relaxed in PBE0-D3(BJ), which also gave the harmonic vibrations. That used x2c-TZVPPall on C and H, and the energies' basis on other atoms.", "energies": "Single points on those structures, each with a search for lower electronic states, in x2c-TZVPPall (quadruple zeta from K on) with added diffuse functions, and with no counterpoise correction. Open shells are unrestricted, and so is a singlet where that lowers it. Each species has the spin that is lowest in ωB97M-V, which is the main method. ωB97M(2) is a double hybrid.", "CCSD(T)": "On restricted Hartree–Fock orbitals, in x2c-TZVPPall, plus MP2's change on going to x2c-QZVPPall with added diffuse functions. Hf to Hg instead have cc-pwCVTZ-PP and cc-pwCVQZ-PP, with core potentials. The valence is correlated, with any shells just under it, and the rest is frozen. It isn't extrapolated to a complete basis.", "thermal_terms": "An ideal gas at 1 bar, of rigid rotors with PBE0-D3(BJ)'s unscaled harmonic vibrations. The entropy of modes under about 100 cm⁻¹ is damped by Grimme's formula. Only one conformer counts, so entropies and free energies of floppy molecules are rough. All the methods share these terms, and the spin–orbit shift.", "charges_and_bond_orders": "Intrinsic charges and spin populations come from the DFT code's own form of intrinsic atomic orbitals, and bond orders are Wiberg–Mayer indices in similar orbitals.", "spin_orbit_coupling": "Only degenerate radicals' first-order lowering is counted, from their PBE0 orbitals, or for a free atom from the DFT code's built-in PBE atom."}, "check_against_measurements": "This reaction counts as unchecked, as the check had too few cases like it. On 36 measured main-group bond enthalpies (nearly all to H, halogens or alkyls, and none of them to Ga or In), ωB97M-V is off by a mean of 10 kJ/mol (3.1%), and passes the marks that were set beforehand.", "check_of_the_search": "Of 139 random reactions that were searched again, with 2.5 times the effort and other random starts, 0 of 263 species and 2 of 32 saddles came out over 4 kJ/mol lower. The largest fall in a barrier was 41 kJ/mol (13%). The reaction enthalpies moved by a mean of 0.1 kJ/mol (0.04%). That leaves out 1 whose repeat hadn't ended.", "products_less_reactants": {"enthalpy_at_298_K_kJ_per_mol": {"ωB97M-V": 296.4, "PBE0-D3(BJ)": 325.8, "r²SCAN-D4": 321.5, "ωB97M(2)": 307.4, "CCSD(T)": 290.6}, "agreement": "The 5 values agree on its sign. They span 35 kJ/mol, or 12% of ωB97M-V's.", "its_parts_kJ_per_mol": {"ωB97M-V electronic energy": 311.8, "spin–orbit shift": 0.0, "PBE0-D3(BJ) zero-point energy": -20.0, "heating to 298 K": 4.6}, "PBE0-D3(BJ)_entropy_at_298_K_J_per_mol_K": 176, "ωB97M-V_Gibbs_energy_at_1_bar_kJ_per_mol": {"298 K": 244, "500 K": 207, "700 K": 171}, "D3(BJ)_dispersion's_part_of_PBE0's_value_kJ_per_mol": 6.2}, "the_broken_bond_in_PBE0-D3(BJ)": {"ligand": "Et", "distances_Å": {"B–C": 1.545}, "bond_order": 1.08, "relaxed_force_constant_N_per_m": 373, "ligand's_intrinsic_charge_e": -0.12, "ligand's_Bader_charge_e": -0.68, "electronic_energy_to_part_the_unrelaxed_fragments_kJ_per_mol": 382, "their_relaxation_afterwards_kJ_per_mol": {"the rest": -2, "the ligand": -40}}, "ceilings_on_the_rate": {"method": "A rough ceiling, as no path was searched: the equilibrium constant, times the rate at which the two products would rejoin if every collision of hard spheres 5 Å across did so, and at most kT/h. A barrier to rejoining, a change of spin or the need to line up makes the real rate lower, perhaps by powers of ten. It's the forward rate alone, in the high-pressure limit, so a small molecule at a reactor's pressure can be far slower, and a surface far faster. The rates aren't checked against measurements, and an error of 10 kJ/mol changes one 8-fold at 300 °C. The methods share their entropies, whose error can be tenfold too, and isn't in the spread.", "200 °C": {"log10_of_the_rate_per_s": {"ωB97M-V": -13.5, "PBE0-D3(BJ)": -16.7, "r²SCAN-D4": -16.2, "ωB97M(2)": -14.7, "CCSD(T)": -12.8}, "spread_across_methods_in_powers_of_ten": 3.9, "in_ωB97M-V": {"set_by": "the products' parting", "ΔH_kJ_per_mol": 297, "log10_of_the_prefactor_of_exp(−ΔH/RT)_per_s": 19.3}}, "300 °C": {"log10_of_the_rate_per_s": {"ωB97M-V": -7.7, "PBE0-D3(BJ)": -10.4, "r²SCAN-D4": -10.0, "ωB97M(2)": -8.7, "CCSD(T)": -7.2}, "spread_across_methods_in_powers_of_ten": 3.2, "in_ωB97M-V": {"set_by": "the products' parting", "ΔH_kJ_per_mol": 296, "log10_of_the_prefactor_of_exp(−ΔH/RT)_per_s": 19.3}}, "400 °C": {"log10_of_the_rate_per_s": {"ωB97M-V": -3.7, "PBE0-D3(BJ)": -6.0, "r²SCAN-D4": -5.7, "ωB97M(2)": -4.6, "CCSD(T)": -3.3}, "spread_across_methods_in_powers_of_ten": 2.7, "in_ωB97M-V": {"set_by": "the products' parting", "ΔH_kJ_per_mol": 296, "log10_of_the_prefactor_of_exp(−ΔH/RT)_per_s": 19.2}}}, "species": [{"species": "BEt2", "name": "diethylboron", "formula": "C4H10B", "spin": "doublet", "⟨S²⟩_in_ωB97M-V": 0.751, "starts_relaxed": {"by the learned potential": 32, "by DFT, until clearly higher": 3}, "in_PBE0-D3(BJ)": {"bonds_to_the_centre": [{"ligand": "Et", "count": 2, "distances_Å": {"B–C": 1.545}, "bond_order": 1.08, "relaxed_force_constant_N_per_m": 373, "ligand's_intrinsic_charge_e": -0.12}], "angles_degrees": {"C–B–C": [129]}, "centre's_charge_e": {"intrinsic": 0.23, "Bader": 1.37}, "centre's_intrinsic_spin_population": 0.9, "dipole_moment_D": 1.13, "highest_filled_level_eV": -4.95, "orbital_gap_eV": 3.96, "zero_point_energy_kJ_per_mol": 344.8, "entropy_at_298_K_J_per_mol_K": 351, "strongest_harmonic_infrared_bands_[cm⁻¹,km/mol]": [[1354, 49], [2965, 39], [3048, 80], [3117, 51], [3126, 48]], "atoms_Å": "B 0.000 0.000 0.000; C -0.831 2.090 1.381; C 0.210 1.459 0.463; H -0.990 1.475 2.268; H -1.793 2.181 0.875; H -0.532 3.088 1.708; H 1.183 1.405 0.983; H 0.409 2.103 -0.407; C 0.605 -2.275 -1.193; C 0.653 -0.751 -1.182; H -0.421 -2.632 -1.093; H 1.020 -2.687 -2.115; H 1.173 -2.690 -0.359; H 1.681 -0.389 -1.333; H 0.099 -0.354 -2.051"}}, {"species": "BEt", "name": "ethylboron", "formula": "C2H5B", "spin": "singlet", "spins_tried": ["singlet", "triplet"], "starts_relaxed": {"by the learned potential": 22, "by DFT, until clearly higher": 6}, "in_PBE0-D3(BJ)": {"bonds_to_the_centre": [{"ligand": "Et", "count": 1, "distances_Å": {"B–C": 1.533}, "bond_order": 1.13, "relaxed_force_constant_N_per_m": 372, "ligand's_intrinsic_charge_e": -0.11}], "centre's_charge_e": {"intrinsic": 0.1, "Bader": 0.73}, "dipole_moment_D": 3.06, "highest_filled_level_eV": -6.04, "orbital_gap_eV": 4.55, "zero_point_energy_kJ_per_mol": 169.0, "entropy_at_298_K_J_per_mol_K": 271, "strongest_harmonic_infrared_bands_[cm⁻¹,km/mol]": [[930, 32], [1024, 33], [1296, 78], [1384, 24], [3138, 25]], "atoms_Å": "B 0.000 0.000 0.000; C 2.017 -1.061 1.209; C 1.512 0.028 0.254; H 1.548 -0.975 2.189; H 3.096 -0.986 1.346; H 1.797 -2.057 0.823; H 1.990 -0.045 -0.735; H 1.740 1.037 0.631"}}, {"species": "Et", "name": "ethyl radical", "formula": "C2H5", "smiles": "[CH2]C", "spin": "doublet", "⟨S²⟩_in_ωB97M-V": 0.753}], "run_times": ["search over shapes, conformers and spins, with the learned potential OrbMol-v2, 3 runs (7 to 15 atoms): 14 to 36 s each on 4 vCPUs (AMD EPYC, Intel Xeon).", "PBE0-D3(BJ) relaxations and vibrations, in the DFT code, 3 runs (7 to 15 atoms): 20 to 77 s each on 4 vCPUs (AMD EPYC).", "single points in four functionals, with PBE0's charges and bond orders, in the DFT code, 3 runs (7 to 15 atoms): 19 to 77 s each on 4 vCPUs (AMD EPYC).", "CCSD(T) in a triple-zeta basis, and MP2 in a quadruple-zeta one, in the DFT code (15 atoms): 106 s on 16 vCPUs (AMD EPYC).", "CCSD(T) in a triple-zeta basis, and MP2 in a quadruple-zeta one, in the DFT code (8 atoms): 17 s on 8 vCPUs (AMD EPYC).", "CCSD(T) in a triple-zeta basis, and MP2 in a quadruple-zeta one, in the DFT code (7 atoms): 9 s on 4 vCPUs (AMD EPYC).", "PBE0-D3(BJ) single points of the two unrelaxed fragments, in the DFT code (8 atoms): 10 s on 4 vCPUs (AMD EPYC)."]}